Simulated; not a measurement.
{"formula": "C30H16N4", "space_group": "P-1", "property": "effective masses", "method": {"name": "r²SCAN+rVV10 without spin–orbit coupling or phonons, as the bare bands' conductivity masses, averaged over each edge's carriers at 300 K", "program": "The DFT code and BoltzTraP2 26.3.1"}, "notes": ["A carrier's mass is the harmonic mean over directions.", "The distance to the next band is the least at one k-point, among the states within 0.1 eV of the edge.", "Values are capped at 50 mₑ. A heavier mass is only rough, and the interpolation's noise can make it far too light.", "Coordinates of k are in the reciprocal axes of the conventional cell."], "caution": "Some of these results are doubtful; see the notes after them.", "values": {"electron_mass_mₑ": 2.4, "electron_masses_by_direction_mₑ": {"at 4° from the normal to the bc plane": 1.1, "at 5° from [01−1]": 2.6, "at 11° from [011]": "over 50"}, "electron_density_of_states_mass_mₑ": 3.3, "effective_density_of_conduction_states_at_300_K_per_cm3": 1.5e+20, "conduction_bottom_at": "zone-boundary point k = (0, 0.5, 0.5)", "distance_to_the_next_conduction_band_eV": 2.25, "hole_mass_mₑ": 3.6, "hole_masses_by_direction_mₑ": {"at 11° from the normal to the ac plane": 1.7, "at 10° from c": 4.3, "at 2° from the normal to the bc plane": "over 50"}, "hole_density_of_states_mass_mₑ": 4.7, "effective_density_of_valence_states_at_300_K_per_cm3": 2.5e+20, "valence_top_at": "zone-boundary point k = (0.5, 0, 0)", "distance_to_the_next_valence_band_eV": 0.5}, "structure": {"cell": {"a": 7.006, "b": 7.806, "c": 9.16, "alpha": 79.97, "beta": 89.99, "gamma": 86.08}, "sites": [["C", "2i", 0.0064, 0.4442, 0.3613], ["C", "2i", 0.0448, 0.6679, 0.5173], ["C", "2i", 0.0536, 0.6169, 0.3742], ["C", "2i", 0.1072, 0.7329, 0.2503], ["C", "2i", 0.1199, 0.6889, 0.1069], ["C", "2i", 0.1517, 0.9047, 0.26], ["C", "2i", 0.3043, 0.0197, 0.7389], ["C", "2i", 0.3051, 0.0736, 0.8773], ["C", "2i", 0.3559, 0.1298, 0.6131], ["C", "2i", 0.3583, 0.2372, 0.8883], ["C", "2i", 0.4146, 0.3516, 0.7618], ["C", "2i", 0.4141, 0.2981, 0.6206], ["C", "2i", 0.4723, 0.5198, 0.7724], ["C", "2i", 0.471, 0.4168, 0.4922], ["C", "2i", 0.4707, 0.3697, 0.3487], ["H", "2i", 0.0112, 0.4042, 0.2536], ["H", "2i", 0.079, 0.7987, 0.5275], ["H", "2i", 0.2603, 0.8907, 0.7323], ["H", "2i", 0.2633, -0.0137, 0.9751], ["H", "2i", 0.3507, 0.0862, 0.5074], ["H", "2i", 0.3552, 0.2802, 0.9948], ["H", "2i", 0.4236, 0.2445, 0.3346], ["H", "2i", 0.4687, 0.5593, 0.8801], ["N", "2i", 0.1331, 0.6588, 0.9877], ["N", "2i", 0.1868, 0.0461, 0.2668]], "relaxed_in": "r²SCAN+rVV10", "starting_structure": "a measured one from the Crystallography Open Database"}, "ground_state": {"method": "r²SCAN+rVV10", "program": "dft", "energy_above_hull_meV_per_atom": 270, "magnetic_order": "none"}, "notes_on_the_results": {"notes": ["Electrons, whose edge lies at the zone-boundary point k = (0, 0.5, 0.5): 1.14 mₑ at 4° from the normal to the bc plane, 2.63 at 5° from [01−1] and 58 at 11° from [011], with a harmonic mean of 2.36. Their density-of-states mass, with all bands and valleys, is 3.31 mₑ. At the edge's own wavevector, the next band lies 2.43 eV higher. Among the states within 0.1 eV of the edge, that vertical distance falls to about 2.25 eV.", "Holes, whose edge lies at the zone-boundary point k = (0.5, 0, 0): 1.69 mₑ at 11° from the normal to the ac plane, 4.31 at 10° from c and 52 at 2° from the normal to the bc plane, with a harmonic mean of 3.56. Their density-of-states mass, with all bands and valleys, is 4.68 mₑ. At the edge's own wavevector, the next band lies 0.68 eV lower. Among the states within 0.1 eV of the edge, that vertical distance falls to about 0.50 eV.", "The gap of these bands, 0.62 eV, is well under HSE06's with spin–orbit coupling, 1.05, so their edges may be other states than the real ones, or have other shapes.", "The remaining notes are on the crystal's structure and ground state.", "In our tests on crystals of molecules, so narrow a gap in r²SCAN+rVV10 was typically 25 to 40% narrower than HSE06's, which may itself be too narrow."], "on_the_method": {"known_error": "We have no test on crystals of molecules or on bands as narrow as its holes', whose masses depend strongly on the functional, and whose real carriers often hop as small polarons."}}, "run_times": {"this_property": ["r²SCAN+rVV10 single point with band energies, 5 runs (50 atoms, 48 k-points): from 34 s (bands at 61 k-points) to 69 s (bands at 267 k-points) on 16 vCPUs (Intel Xeon), summing to 4.2 min.", "BoltzTraP2, band interpolation and Boltzmann transport (50 atoms, 2 bands, 584 irreducible k-points): 5 s on 4 vCPUs (AMD EPYC).", "Together these used 68 vCPU-minutes."]}}